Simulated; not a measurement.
{"formula": "RbAuUTe3", "space_group": "Cmcm", "property": "electric field gradients and quadrupole couplings", "method": {"name": "r²SCAN+rVV10", "program": "dft", "known_error": "In our tests on 74 crystals, none a known magnet or with a U, 83 quadrupole couplings lay typically 10% from the measured ones, but small ones can be far off, and in four salts with nearly degenerate d orbitals Fe's Mössbauer splittings were mostly 1.6 to 3 times too large."}, "notes": ["The gradients are for atoms at rest. Vzz is the tensor's principal value of largest size. A coupling is the size of eQVzz/h, for the isotope's tabulated quadrupole moment Q (Stone, IAEA, INDC(NDS)-0833, 2021). A site's number counts its element's sites in the structure's order. The gradients are calculated with harder PAW data than usual, which can change the gradients at elements other than Au by about a tenth.", "Spin–orbit coupling is left out, which can move the gradients at and beside Au, U and Te. In our tests it moved some heavy elements' by next to nothing, and Bi's in Bi₂Se₃ by over half.", "The gradients are those of the magnetic state, whose order, uneven filling of the orbitals or slight distortion can give a site a gradient or an asymmetry that the structure's symmetry forbids. Where it makes a site's atoms differ, the largest is given. An NQR line leaves out the hyperfine field of that order, which would split it.", "The remaining notes are on the crystal's structure and ground state.", "A partly filled 5f shell has several states in r²SCAN, and a calculation can end in one that is up to 0.1 eV per atom above the lowest, with another gap and another ranking of the magnetic orders.", "The ground state's moments on uranium are the spins alone, without the orbital moments that spin–orbit coupling brings. The real moments on uranium, and their order, may be quite different, or they may vanish.", "Without spin–orbit coupling, a narrow gap in r²SCAN+rVV10 of a compound of Sb, Te, Hg or Tl can be too wide as well as too narrow.", "With spin–orbit coupling a gap in r²SCAN+rVV10 is usually too narrow, so it needn't be nearer the real one than the gap without.", "r²SCAN+rVV10 can choose the wrong magnetic order, or give one to a crystal that really has none."], "caution": "Some of these results are doubtful; see the notes after them.", "structure": {"cell": {"a": 4.383, "b": 16.024, "c": 11.392}, "sites": [["Rb", "4c", 0, 0.2474, 0.25], ["Au", "4c", 0, 0.538, 0.25], ["U", "4a", 0, 0, 0], ["Te", "4c", 0, 0.9299, 0.25], ["Te", "8f", 0, 0.3678, 0.5498]], "relaxed_in": "r²SCAN+rVV10", "starting_structure": "a calculated one from the Materials Project"}, "values": {"sites": {"Rb": {"Vzz_1e21_V_per_m2": 0.75, "asymmetry": 0.49, "isotope": "87Rb", "quadrupole_coupling_size_MHz": 2.43, "highest_NQR_line_MHz": 1.26}, "U": {"Vzz_1e21_V_per_m2": null}, "Te1": {"Vzz_1e21_V_per_m2": -22.0, "asymmetry": 0.93}, "Te2": {"Vzz_1e21_V_per_m2": 28.5, "asymmetry": 0.15}}}, "ground_state": {"method": "r²SCAN+rVV10", "program": "dft", "energy_above_hull_meV_per_atom": 0, "magnetic_order": "antiferromagnetic", "kind_of_order_is_decided_in_this_method": false}, "notes_on_the_results": {"notes": ["In 10²¹ V/m², Vzz comes out as +18.0 (asymmetry 0.31) at U. That isn't given as a value, since the f shell may be partly filled, and this calculation can't be relied on for which of its orbitals are filled.", "By Löwdin's projections, Au's d orbitals hold 9.72 electrons, and dxy + dx²−y² − (dxz + dyz)/2 − dz² is +0.05, with z along the axis of Vzz. These counts move charge from anions to cations, so they compare only between sites with like neighbours, and to about 0.03 electron. A positive imbalance makes Vzz more positive, but uneven p orbitals, which aren't counted, often outweigh it.", "Where the asymmetry is near 1, Vzz's sign and axis say little.", "The remaining notes are on the crystal's structure and ground state.", "The magnetic order is undecided, since the lowest states are too close to rank with confidence."]}, "run_times": {"this_property": ["r²SCAN+rVV10 single point with electric field gradients (24 atoms, 144 k-points, spin-polarised, 800 eV cutoff): 8.4 min on 32 vCPUs (AMD EPYC).", "r²SCAN+rVV10 single point (24 atoms, 144 k-points, spin-polarised): 23 min on 32 vCPUs (Intel Xeon).", "Together these used 17 vCPU-hours."]}}